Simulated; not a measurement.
{"fragment": "Al(acac)I", "formula": "AlC5H7O2I", "abbreviations": {"acac": "acetylacetonate, C5H7O2"}, "face": "NiAl(110)", "about": "Part of a network of reactions for the thermal atomic layer deposition of NiAl on itself. The slab was cut from the crystal at rev-vdW-DF2's lattice (a = 2.881 Å), and is 6.2 Å thick, with its lowest 50% of atoms held and Al and Ni outermost. In rev-vdW-DF2 it had the lowest surface energy of 8 endings of 5 low-index faces that aren't polar, each in its smallest cell, at chemical potentials midway between those of the film's equilibria with its two neighbouring solids. In rev-vdW-DF2's tests of this slab with Cl, CO and an adatom, a finer k-mesh than the energies' moved an energy of adsorption by up to 0.02 eV (1.2%), a wider cell (where the site was the same) by 0.01 eV (1.1%), and more held layers by 0.04 eV (2.9%), where the percentages are of those energies' mean size.", "method": "Plane-wave PAW DFT. rev-vdW-DF2 made the structures and vibrations, from starts that learned potentials proposed, and r²SCAN+rVV10, optB88-vdW and RPBE are single points on those structures. optB88-vdW is close kin to rev-vdW-DF2, so their agreement shows little, and RPBE has no dispersion, so it binds large fragments too weakly. A star marks what is adsorbed. Each fragment is alone in its cell on a clean face, where a film that grows is crowded and rough. Energies are electronic, with no zero-point energy unless they say so. The slab is Al32Ni32, with its lowest 32 atoms held, in a cell of 0.94 nm² by 25 Å, with a dipole correction. Its k-mesh is 2×2 shifted for structures and 3×3 for energies, which are extrapolated from a Gaussian smearing of 0.2 eV. Each energy had a search for lower electronic states. rev-vdW-DF2's also tested for a magnet, and the other methods have spin only where it found one. Free molecules and solids were relaxed in rev-vdW-DF2 too, in cells and meshes of their own, and each method has one cutoff for them and the slab. Atoms count as bonded within 1.22 times the sum of their covalent radii plus 0.1 Å, and hollows of different stacking aren't told apart. Wavenumbers are with the slab held still, so by the reduced mass the stretch of a bond to one of its atoms is too low, by up to about half where that atom is much the lighter.", "search": "The learned potential PET-MAD relaxed 112 starts, which were made by docking it at random sites. It then tried 96 changes to the lowest. Another learned potential relaxed 144 more starts. DFT relaxed 6 of the proposed structures.", "known_errors": ["Against 9 binding energies of H, O and small molecules on Ru, Rh and Ir, derived from measurements, the mean absolute error was 0.33 eV (29% of the mean size) in rev-vdW-DF2, 0.49 (43%) in r²SCAN+rVV10, 0.33 (29%) in optB88-vdW and 0.29 (25%) in RPBE. In rev-vdW-DF2, all of them were too strong. RPBE's error is mostly that of NH₃ and two alkanes, which it binds too weakly or not at all. In rev-vdW-DF2, 7 differences between them of over 0.2 eV (0.61 on average) were 25% off, and 100% had the right sign. So rev-vdW-DF2 missed our pass mark (0.2 eV and 25%, with differences under 50% off and 85% right in sign). Trends between faces are barely tested. No measured case had a halogen, a precursor or a large ligand, or was on Mo or a compound.", "In all 26 whole reactions that were checked against tabulated enthalpies (of metal halides, carbonyls and RuO₄), all four methods put the way from the gaseous precursor to the film too far uphill, by a mean 1.6 to 1.9 eV a molecule (47% to 57% of the mean size). Their spread doesn't show this error, and how it's shared among the steps is unknown.", "A random 75 early fragments were searched again, about three times as hard and from another seed. In rev-vdW-DF2 that found a state over 0.1 eV lower (3% of a mean formation energy) in 6 of them, by at most 0.8 eV. The larger ones among them had had about 50 to 65 starts on PET-MAD, where later ones have 112."], "first_starts_that_became_something_else_on_PET-MAD": {"Al(acac)* + I*": 7, "Al(CH3C(O)CC(CH3)O)I* + H*": 2, "Al(cyclo[C(CH3)(O)C(CH3)(O)CH])I*": 1}, "formation_energy_eV": {"reaction": "Al(solid) + 5 CH4(g) + 2 H2O(g) + HI(g) → Al(acac)I* + 9 H2(g)", "rev-vdW-DF2": 1.02, "r²SCAN+rVV10": 1.41, "optB88-vdW": 0.59, "RPBE": 3.24, "range": "2.65 eV, 169% of their mean size (0.82 eV without RPBE)", "signs": "agree"}, "in_rev-vdW-DF2": {"bonded": "Al to 1 Al and 1 Ni; I to 1 Al", "bonds_to_the_slab_Å": {"Al1–Ni(s)": [2.31], "Al1–Al(s)": [3.17], "I16–Al(s)": [3.16]}, "own_bonds_Å": {"C2–C6": 1.49, "Al1–O7": 1.83, "C6–O7": 1.3, "C6–C8": 1.41, "C8–C10": 1.4, "C10–C11": 1.49, "Al1–O15": 1.84, "C10–O15": 1.3, "Al1–I16": 2.63}, "bader_charge_e": 0.48, "bader_charges_e": {"Al1": 2.17, "C2": 0.01, "C6": 0.72, "O7": -1.31, "C8": -0.06, "C10": 0.71, "C11": 0.0, "O15": -1.32, "I16": -0.71}, "work_function_eV": {"clean": 4.89, "with_it": 4.12}, "d_band_centre_of_the_bonded_atoms_when_clean_eV": -1.53, "largest_move_of_a_slab_atom_Å": 0.07, "wavenumbers_cm-1": "18 28 32 47 52 68 87 116 125 128 164 164 169 264 312 364 365 407 512 523 607 625 688 795 932 935 997 1007 1008 1016 1174 1281 1333 1342 1353 1401 1410 1424 1425 1504 1519 2862 2905 2989 2991 3053 3054 3115", "poses_and_their_eV_above_it_on_the_structures_mesh": [["Al to 1 Al and 1 Ni; I to 1 Al", 0.0], ["Al to 1 Ni; I to 1 Al", 0.0], ["Al to 2 Al and 2 Ni", 0.03], ["Al to 2 Al and 1 Ni", 0.03]], "structure_Å": "Al1 0.00 0.00 2.16; C2 -1.80 -3.26 3.86; H3 -2.56 -2.75 4.48; H4 -1.43 -4.15 4.37; H5 -2.30 -3.56 2.92; C6 -0.71 -2.30 3.51; O7 -1.10 -1.14 3.09; C8 0.64 -2.66 3.63; H9 0.88 -3.66 3.98; C10 1.71 -1.77 3.42; C11 3.12 -2.18 3.66; H12 3.60 -2.30 2.67; H13 3.66 -1.38 4.19; H14 3.19 -3.13 4.21; O15 1.54 -0.55 2.98; I16 -0.62 2.33 3.21; Al(s) -0.89 2.21 0.07; Ni(s) -0.04 -0.14 -0.15"}, "doubts": ["Some of these results are doubtful; see the notes after them."], "notes_on_the_results": {"doubts": ["In DFT 1 of its 6 starts didn't stay whole, and the lowest of those became Al(acac)* + I*, so this minimum may be a high and short-lived one, whose energy is no guide to how strongly the face binds it."]}, "run_times": ["a search for a fragment's poses with the learned potential PET-MAD (80 atoms): 707 s on 16 vCPUs (AMD EPYC).", "relaxations with a learned potential, and not DFT (80 atoms): 28 s on one shared H100.", "rev-vdW-DF2 relaxation of a slab, 7 runs (64 to 80 atoms): 23 to 358 s each on 16 vCPUs (AMD EPYC, Intel Xeon).", "rev-vdW-DF2 single point on a slab, with a search for lower electronic states, 4 runs (64 to 80 atoms): 12 to 376 s each on 16 vCPUs (AMD EPYC).", "r²SCAN+rVV10 single point on a slab, with a search for lower electronic states, 2 runs (64 to 80 atoms): 68 to 125 s each on 16 vCPUs (AMD EPYC).", "optB88-vdW single point on a slab, with a search for lower electronic states, 2 runs (64 to 80 atoms): 25 to 37 s each on 16 vCPUs (AMD EPYC).", "RPBE single point on a slab, with a search for lower electronic states, 2 runs (64 to 80 atoms): 17 to 36 s each on 16 vCPUs (AMD EPYC).", "rev-vdW-DF2 force constants of an adsorbate by finite differences in the DFT code, 3 runs (80 atoms): 263 to 576 s each on 16 vCPUs (AMD EPYC)."]}